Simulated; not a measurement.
{"formula": "MgGeN2", "space_group": "I-42d", "property": "point defect", "of": {"defect": "Ge on N's site"}, "method": {"name": "r²SCAN supercell at one k-point, searched from several starting structures in PBEsol, relaxed in VASP, given its energies by single points in our DFT code, corrected for its size, and set against HSE06's band edges", "program": "VASP 6.6.1 for the supercells' structures, with our DFT code for their energies, our DFT code for the band edges and the permittivity, and pydefect 0.10.1 for the correction", "known_error": "This sort of defect wasn't checked systematically, but donors' levels deeper than 0.1 eV were 0.4 eV from measured ones on average, and anion vacancies' 0.6 eV; formation energies were 0.5 eV off for Schottky and Frenkel pairs, nearly all in halides, and a like calculation of neutral oxygen vacancies was 0.8 eV off. All those tests but the oxygen vacancies' had VASP's energies for the supercells, and not our DFT code's. The cells weren't relaxed again in our DFT code, which would usually change the energies only slightly. A capture's relaxation and emission peak are more sensitive to that."}, "notes": ["Charges from +3 to −1 were calculated, in a supercell of 80 atoms whose images lie 9.8 Å apart. There, at one mean-value k-point, away from Γ, VASP relaxed 17 defect structures with PBEsol, and then, with r²SCAN, the best at each charge that the defect held. A relaxation stops, often at its first step in the second functional, once it is predicted to gain under 4 meV more in the first or 8 meV in the second, and that gain is counted. One that runs out of steps may have up to 50 meV left. The size correction (after Kumagai and Oba) uses a static permittivity of 8.3 to 9.7 by axis.", "The remaining notes are on the crystal's structure and ground state.", "The gap in r²SCAN is typically 20 to 30% too narrow, by our tests."], "caution": "Some of these results are doubtful; see the notes after them.", "structure": {"cell": {"a": 4.681, "c": 8.559}, "sites": [["Mg", "4a", 0, 0, 0], ["Ge", "4b", 0, 0, 0.5], ["N", "8d", 0.2889, 0.25, 0.125]], "relaxed_in": "r²SCAN", "starting_structure": "a calculated one from the Alexandria database"}, "values": {"host_band_gap_eV": 3.96, "stable_charges": null, "transition_levels": [{"charges": "+3/+1", "above_valence_band_eV": null, "below_conduction_band_eV": null}, {"charges": "+1/0", "above_valence_band_eV": null, "below_conduction_band_eV": null}, {"charges": "0/-1", "above_valence_band_eV": 2.79, "below_conduction_band_eV": 1.17}], "formation_energy_with_fermi_level_at_valence_band_top_eV": {"+3": null, "+2": null, "+1": null, "0": 4.65, "-1": 7.44}, "formation_energy_with_fermi_level_in_mid_gap_eV": 4.65, "growth_for_these_energies": {"chemical_potentials_from_elements_at_0_K_eV": {"Ge": 0.0, "N": -0.97}, "in_equilibrium_with": ["elemental Ge", "solid Mg₃N₂ from the Materials Project"]}, "unpaired_electrons": {"+3": null, "+1": null, "0": 1, "-1": 0}, "capture_of_a_carrier": {"charge_before": -1, "captures": "hole", "zero_phonon_line_eV": 2.79, "relaxation_energy_eV": 0.49, "mean_phonon_energy_meV": 66, "huang_rhys_factor": null, "classical_barrier_to_nonradiative_capture_eV": null, "emission_peak_if_radiative_eV": 2.3, "emission_width_at_300_K_eV": 0.46}}, "ground_state": {"method": "r²SCAN", "program": "our DFT code", "energy_above_hull_meV_per_atom": 27, "magnetic_order": "none"}, "notes_on_the_results": {"notes": ["Aligned by the mean electrostatic potential, HSE06's valence-band top lies 0.58 eV below r²SCAN's, and its conduction-band bottom 0.17 eV above r²SCAN's, whose gap is 3.21 eV with the supercell's settings. Unless it is said below, a deep level stays put while those edges move, so its depth changes by that edge's shift.", "The formation energies and levels are from single points in our DFT code with r²SCAN, at the same k-point, on the structures that VASP relaxed: the perfect cell's and the defect's at charges of +3, +2, +1, 0 and −1. The elements' energies are our DFT code's too, as the chemical potentials are. The structures, the spins, the orbitals that decide which states count and the relaxation that follows a capture are VASP's. So are r²SCAN's own gap and band edges above.", "A charge between +3 and +1 may be stable too.", "At a charge of −1, it has 2 Ge at 2.22 Å and 2 Mg at 2.36 Å, where N had 2 Ge at 1.87 Å and 2 Mg at 2.08 Å, and lies 0.3 Å off the site. At a charge of 0, with one unpaired electron and 54% of the atoms' spin on one Ge, it has 2 Ge at 2.26 Å and 2 Mg at 2.43 Å, where N had 2 Ge at 1.87 Å and 2 Mg at 2.08 Å, and lies 0.3 Å off the site. At a charge of +1, with two unpaired electrons and 48% of the atoms' spin on one Ge, it has 2 Ge at 2.30 Å and 2 Mg at 2.50 Å, where N had 2 Ge at 1.87 Å and 2 Mg at 2.08 Å. At a charge of +3, it has 3 N at 2.00 to 2.06 Å, where N had 2 Ge at 1.87 Å and 2 Mg at 2.08 Å (of which 2 Mg are now 2.48 to 2.61 Å away and 2 Ge are now 2.63 to 3.56 Å away), and lies 1.7 Å off the site, and one Mg atom has moved 0.9 Å away from the defect's site.", "By these energies the crystal can't form from N₂ at 1000 K and 1 bar (−1.03 eV for N), so the growth that needs the least of that gas is taken, whether or not it is the best.", "At a charge of −1 the defect can capture a hole from the valence-band top, which frees 2.79 eV. The atoms then move, by 1.3 amu^½ Å in mass-weighted distance, and give 0.49 eV to phonons, so the emission peaks at 2.30 eV. Of that relaxation, 0.19 eV is the correction for the cell's size, mostly for the ions' polarisation beyond it. The motion and its forces are only those within the cell. By the forces that set off that motion, the phonons' mean energy is 66 meV. That makes the band 0.42 eV wide at half its height in the cold, and 0.46 eV at 300 K. The classical barrier to capture and the Huang–Rhys factor are too sensitive to the small forces that were left on the initial structure to be given. Any error in HSE06's gap passes into these energies. Stiff modes rule the phonons' mean energy, so a Huang–Rhys factor made from it would be a lower bound. In our tests in GaN, this method's emission peaks were 0.15 to 0.9 eV too low.", "The spin isn't settled, since with no unpaired electrons the charge of +1 lies only about 0.15 eV higher than with two.", "A separate search, for the crystal's doping limits, found this defect lower, with a formation energy at the valence-band top of 1.05 eV at a charge of +5 and 0.65 eV at +4 (for a charged state, that is VASP's energy plus the two codes' difference in this study). So which charges are stable isn't settled, nor is any level or energy that this undercuts.", "The size correction reaches 2.1 eV, so the energy at a charge of +3 is less sure. Each charge's spin was chosen at a k-point that splits degenerate levels, and in PBEsol unless another came close there, so a higher one may be the true one. Only the nearest neighbours are listed, so longer bonds may be left out. HSE06 often makes so wide a gap too narrow, by a few tenths of an eV or, in the widest, by over 2 eV, so levels may lie further from one edge or both than is given, and one just inside the true gap may be missed. The edges' error also passes into the formation energies of charged states, and of those with a shallow or localised carrier.", "With two or more holes, this defect may have a lower structure than the search found, since the atoms around it can then bond or move in more ways than were tried. So the values that this is likeliest to change aren't given, and the others are for the structures that were found.", "The remaining notes are on the crystal's structure and ground state.", "The crystal lies 27 meV per atom above another structure of this formula, one from the Materials Project in space group Pna2_1."]}, "run_times": {"this_property": ["Our DFT code, r²SCAN single point (8 atoms, 5×5×5 k-mesh): 5 s on 4 vCPUs (AMD EPYC).", "Our DFT code, HSE06 single point with band energies (8 atoms, 75 k-points, bands at 2 k-points): 18 s on 16 vCPUs (AMD EPYC).", "Our DFT code, r²SCAN single point with band energies (8 atoms, 6×6×6 k-mesh, bands at 4 k-points): 6 s on 4 vCPUs (AMD EPYC).", "Our DFT code, r²SCAN DFPT Γ-point phonons, permittivity and Born charges with their ground state (8 atoms, 5×5×5 k-mesh, further k-points of its own for the field's response): 35 s on 4 vCPUs (AMD EPYC).", "pydefect, finite-size charge corrections, 20 runs: 2 to 3 s each on 4 vCPUs, summing to 45 s.", "Our DFT code, r²SCAN single point, 6 runs (80 atoms, 1 k-point): from 21 s (charged cell) to 82 s (spin-polarised, charged cell) on 4 vCPUs (Intel Xeon), summing to 5.4 min.", "Its runs, timed or not, include those on the perfect crystal, and any on an element, but not those behind its hull of competing phases."]}}